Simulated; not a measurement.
{"step": "Si• + H₂ → Si–H + H", "site": "a dangling bond on Si, backed by three N", "place": "5.1 Å into the amorphous Si₃N₄ from interface 2, the N face, (000-1), of GaN under Si₃N₄", "stack": "Si₃N₄ on the polar faces of GaN", "series": ["a molecule that passivates one dangling bond and frees an H atom (at H166, a dangling bond on Si, backed by three N) in a stack of Si₃N₄ on the polar faces of GaN, by the molecule", "the step X• + H₂ → X–H + H (X is the site's own atom), at the dangling bonds in a stack of Si₃N₄ on the polar faces of GaN", "X• + H₂ → X–H + H (X is the site's own atom), at the dangling bond that H166 leaves in a stack of Si₃N₄ on the polar faces of Al₀.₂₅Ga₀.₇₅N, and in stacks of the same bonding, by the channel's share of Al"], "model": "The clean cell has 292 atoms and is 11.5 × 11.5 Å in the plane. It repeats 12 Å of GaN and 11 Å of amorphous Si₃N₄, with no vacuum. In the plane the GaN has r²SCAN's lattice constant (a = 3.184 Å). The film is one small network of about 3.0 g/cm³, which stands in for the glass. 10% of its atoms are H, which its band edges and permittivity leave out. Interface 1 has 13 Ga–N bonds to the film. Interface 2 has seven N–Si bonds to the film, with three threefold N atoms left unbonded to it. Both faces' bonding was chosen by counting electrons, to fill every bond and to offset the crystal's polarisation. In r²SCAN the highest filled level, which lies mostly on N in the film, is 0.4 eV over the channel's valence edge. The cell has one twofold N atom, five fourfold N atoms and one fivefold Si atom. The cell is one of 48 networks that were annealed by switching bonds under a model of springs, with 21 H atoms on chosen sorts of site. The learned potential PET-MAD relaxed the lowest, and r²SCAN chose among eight for a low energy, a clean gap, a small field in the channel and a usual density. The cell was aged until 47 anneals and pushes with PET-MAD proposed nothing that r²SCAN put 0.01 eV lower. r²SCAN then relaxed its atoms and its period. A real interface has many local structures, and this is only one.", "method": "Plane-wave PAW DFT in our DFT code, with waves that fade out about a cutoff of 510 eV and end at 561, the one k-point (¼, ¼, ¼) and 0.01 eV of Gaussian smearing. A model of springs sketched routes for this step, with its possible partners and the sides from which they meet. PET-MAD and another learned potential followed those, and proposed 3 routes. The meta-GGA r²SCAN took a single point at each one's top, and relaxed the ends of the lowest 1, with all atoms free in a fixed lattice. It ran a climbing-image nudged elastic band of five inner images on 1 of them. The screened hybrid HSE06 then relaxed that route's ends and band again. The values in the double range-separated hybrid HISS and the long-range corrected hybrid LC-ωPBE are single points on HSE06's structures. The values in r²SCAN+rVV10 and the GGA RPBE are single points on r²SCAN's structures. The periodic images of each stage's fitted dipole are removed by this study's own model of layered dielectrics. Every functional's start, top and end were solved with a search for lower electronic states. This is one step at one site of one model, and another mechanism can be lower. The energies have no vibrations, tunnelling or temperature.", "known_errors": "Against 10 measured activation energies of H₂'s reaction with dangling bonds and of the H's loss, with zero-point terms, HSE06 was 0.35 eV off on average (16% of their size). That missed our marks, but beat predicting no change between like cases. The others' mean misses were: HISS 0.36 eV (17%), r²SCAN 0.39 eV (18%). At the Si and Ge of a channel, its barriers counted from H₂ in the gas were on average 0.33 eV too low (21%), and its energies to free an H atom 0.48 eV too high (18%). Some of the measured barriers count from H₂ dissolved in the oxide, which could move that first error by 0.1 eV (6%) either way. Those are all in Si, SiGe, SiC or SiO₂, and no other material's, passivant's or step's energy was checked. In 162 cases drawn at random, a wider search from another seed found a top over 0.1 eV lower in r²SCAN for 11, by up to 1.05 eV (65% of its barrier). In 124 cases, VASP's r²SCAN barrier on the same structures differed by 0.01 eV on average (0.9%). A site alone was relaxed once from the clean stack's structure, with no search for lower forms. ", "conventions": "The reaction energy is the end's less the start's. Each is this route's own local minimum, with the reactants or the products side by side, and their lowest form can lie well under it. Atoms keep their numbers in the clean stack, but for added ones and the site's own H, which follow those, and z runs across the layers. Each near atom is given in one periodic image, so a bond may cross the cell's edge. An IAO charge is an atom's charge in our DFT code's intrinsic atomic orbitals.", "bonds_in_HSE06": {"broken": ["H293–H294"], "formed": ["Si165–H293"]}, "barrier_eV": {"HSE06": 0.45, "HISS": 0.44, "LC-ωPBE": 0.44, "r²SCAN": 0.4, "r²SCAN+rVV10": 0.39, "RPBE": 0.53}, "reverse_barrier_eV": {"HSE06": 0.13, "HISS": 0.2, "LC-ωPBE": 0.24, "r²SCAN": 0.12, "r²SCAN+rVV10": 0.12, "RPBE": 0.05}, "reaction_energy_eV": {"HSE06": 0.31, "HISS": 0.24, "LC-ωPBE": 0.2, "r²SCAN": 0.28, "r²SCAN+rVV10": 0.27, "RPBE": 0.48}, "eV over the neutral dangling bond alone and H₂ in the gas": {"start": {"HSE06": 0.41, "HISS": 0.36, "LC-ωPBE": 0.41, "r²SCAN": 0.36, "r²SCAN+rVV10": 0.25, "RPBE": 0.7}, "top": {"HSE06": 0.86, "HISS": 0.81, "LC-ωPBE": 0.85, "r²SCAN": 0.77, "r²SCAN+rVV10": 0.64, "RPBE": 1.22}, "end": {"HSE06": 0.72, "HISS": 0.6, "LC-ωPBE": 0.61, "r²SCAN": 0.65, "r²SCAN+rVV10": 0.52, "RPBE": 1.18}}, "eV over the neutral passivated site alone and a free H atom": {"start": {"HSE06": -0.12, "HISS": -0.07, "LC-ωPBE": -0.02, "r²SCAN": -0.28, "r²SCAN+rVV10": -0.37, "RPBE": -0.13}, "top": {"HSE06": 0.32, "HISS": 0.38, "LC-ωPBE": 0.42, "r²SCAN": 0.12, "r²SCAN+rVV10": 0.03, "RPBE": 0.39}, "end": {"HSE06": 0.19, "HISS": 0.17, "LC-ωPBE": 0.19, "r²SCAN": 0.0, "r²SCAN+rVV10": -0.1, "RPBE": 0.35}}, "reaction_energy_between_the_separated_parts_eV": {"HSE06": 0.53, "HISS": 0.43, "LC-ωPBE": 0.42, "r²SCAN": 0.65, "r²SCAN+rVV10": 0.61, "RPBE": 0.83}, "agreement_of_the_functionals": {"spread_of_the_barrier": "0.14 eV, or 31% of HSE06's barrier", "all_give_the_reaction_energy_one_sign": true}, "paths": {"HSE06": {"distance_along_it_angstrom": [0.0, 0.65, 1.33, 1.81, 2.36, 2.56, 3.33], "uncorrected_energy_eV": [0.0, 0.03, 0.12, 0.45, 0.34, 0.34, 0.31], "lengths_angstrom": {"Si165–H293": [2.49, 2.2, 1.9, 1.54, 1.47, 1.47, 1.47], "H293–H294": [0.75, 0.75, 0.78, 1.23, 1.95, 2.06, 2.5]}}, "r²SCAN": {"distance_along_it_angstrom": [0.0, 0.58, 1.14, 1.64, 2.13, 2.56, 3.1], "uncorrected_energy_eV": [0.0, 0.01, 0.08, 0.4, 0.32, 0.3, 0.28], "lengths_angstrom": {"Si165–H293": [2.47, 2.16, 1.91, 1.54, 1.47, 1.47, 1.47], "H293–H294": [0.75, 0.76, 0.78, 1.23, 1.88, 2.14, 2.55]}}}, "hydrogen's_vibrations_in_r²SCAN": {"moving_atoms_with_all_others_held": ["H293", "H294"], "harmonic_modes_per_cm": {"start": [184, 281, 394, 501, 656, 4277], "top": ["980i", 263, 502, 637, 913, 1796], "end": [215, 281, 504, 838, 850, 2252], "H₂ in the gas": [4437]}, "zero_point_energy_to_add_eV": {"barrier": {"H": -0.135, "D": -0.096}, "top_over_H₂_in_the_gas": {"H": -0.02, "D": -0.01}, "reverse_barrier": {"H": -0.051, "D": -0.036}, "reaction_energy": {"H": -0.084, "D": -0.059}}}, "rates": {"about": "Estimates as (kT/h) exp(−barrier/kT), with any zero-point term above, and with no entropy or tunnelling. They are for atoms that already lie as at that end, so the supply of a reactant isn't in them. A barrier under 0.15 eV has none, nor has a path with no top between its ends, or an end that is held or that lies over a dip. The isotope ratio is from the harmonic partition functions of the modes above. An error of 0.1 eV is a factor of 18 at 125 °C, and of 6 at 400 °C.", "forward at 125 °C": {"log10_per_second": {"HSE06": 8.9, "HISS": 9.1, "LC-ωPBE": 9.1, "r²SCAN": 9.6, "r²SCAN+rVV10": 9.7, "RPBE": 7.9}, "spread_in_decades": 1.8, "rate_over_that_with_D_for_every_moving_H": 4.5}, "forward at 400 °C": {"log10_per_second": {"HSE06": 10.8, "HISS": 10.9, "LC-ωPBE": 10.9, "r²SCAN": 11.2, "r²SCAN+rVV10": 11.2, "RPBE": 10.2}, "spread_in_decades": 1.0, "rate_over_that_with_D_for_every_moving_H": 2.8}, "reverse at 125 °C": {"log10_per_second": {"LC-ωPBE": 10.5}, "rate_over_that_with_D_for_every_moving_H": 1.9}, "reverse at 400 °C": {"log10_per_second": {"LC-ωPBE": 11.7}, "rate_over_that_with_D_for_every_moving_H": 1.6}}, "electrons_in_HSE06": {"gap of GaN, eV": 3.21, "start": {"iao_charges": {"H293": 0.01, "H294": 0.0, "Si165": 1.09}, "hirshfeld_spins": {"Si165": 0.52}, "localised orbitals over the valence edge of GaN": [{"eV": 1.17, "spin": "up", "filling": 1.0, "largest_shares": {"Si165": 0.41, "N252": 0.09, "H293": 0.07}}, {"eV": 3.86, "spin": "down", "filling": 0.0, "largest_shares": {"Si165": 0.39, "N252": 0.07, "H293": 0.07}}]}, "top": {"iao_charges": {"H293": -0.1, "H294": -0.03, "Si165": 1.22}, "hirshfeld_spins": {"H294": 0.49, "Si165": 0.15, "H293": 0.07}, "localised orbitals over the valence edge of GaN": [{"eV": 1.26, "spin": "up", "filling": 1.0, "largest_shares": {"H294": 0.41, "H293": 0.15, "Si165": 0.09, "N236": 0.08}}, {"eV": 4.46, "spin": "down", "filling": 0.0, "largest_shares": {"H294": 0.37, "H293": 0.12, "Si165": 0.1}}]}, "end": {"iao_charges": {"H293": -0.13, "H294": -0.02, "Si165": 1.24}, "hirshfeld_spins": {"H294": 0.67}, "localised orbitals over the valence edge of GaN": [{"eV": 4.54, "spin": "down", "filling": 0.0, "largest_shares": {"H294": 0.36}}]}}, "ends_in_HSE06": {"start": [{"atom": "H293", "bonds_angstrom": {"H294": 0.748}}, {"atom": "H294", "bonds_angstrom": {"H293": 0.748}}, {"atom": "Si165", "bonds_angstrom": {"N287": 1.701, "N257": 1.718, "N252": 1.751}, "bond_angles_degrees": [97.3, 104.6, 116.7]}], "end": [{"atom": "H293", "bonds_angstrom": {"Si165": 1.472}}, {"atom": "H294", "bonds_angstrom": {}}, {"atom": "Si165", "bonds_angstrom": {"H293": 1.472, "N287": 1.691, "N257": 1.71, "N252": 1.744}, "bond_angles_degrees": [98.8, 104.7, 109.0, 112.4, 115.8, 115.8]}]}, "near_atoms_in_HSE06_angstrom": {"start": {"H294": [0.38, -0.72, 0.08], "H293": [-0.11, -0.16, 0.1], "H170": [2.21, -0.15, -0.35], "N236": [-2.27, -0.45, -0.6], "Si165": [0.99, 0.74, 2.15], "N169": [2.34, -0.95, -0.95], "N284": [-1.22, 2.35, -0.77], "N287": [2.46, 1.15, 1.42], "Si191": [-2.41, -1.95, 0.31], "N257": [1.42, -0.84, 2.67], "H158": [-0.38, -1.9, -2.58], "H178": [-0.53, -3.24, 0.39], "Si202": [0.12, 3.3, -0.23], "N177": [-1.25, -2.93, 1.04], "N239": [-2.87, 1.41, 1.42], "N247": [0.17, 3.49, 1.48], "N273": [-1.5, -0.38, 3.5], "N252": [0.58, 1.59, 3.63], "Si189": [0.18, -1.23, 3.76], "N278": [0.34, -3.91, -1.39], "Si212": [-0.41, 2.83, 3.04], "Si210": [3.13, -1.39, 2.37], "Si233": [3.64, 1.23, 2.7], "N260": [2.98, 2.5, 3.65]}, "top, those over 0.1 Å from the start": {"H294": [0.0, 0.0, 0.0], "H293": [-0.05, 0.65, 1.04], "H170": [2.11, -0.2, -0.32]}, "end, those over 0.1 Å from the start": {"H294": [0.13, -1.2, -0.35], "H293": [-0.11, 0.77, 1.17]}}, "in_a_second_code_eV": {"about": "r²SCAN single points on the same structures, over the start and uncorrected.", "VASP 6.6.1": {"top": 0.39, "end": 0.27}, "our DFT code": {"top": 0.4, "end": 0.28}}, "run_times": ["r²SCAN relaxation in our DFT code (292 atoms): 60 s on 16 vCPUs (AMD EPYC).", "r²SCAN single point with a search for lower states in our DFT code, 5 runs (291 to 293 atoms): 124 to 591 s each on 16 vCPUs (AMD EPYC, Intel Xeon).", "searches for saddles and their ends with a learned potential, and not DFT (293 atoms): 32 s on one shared H100.", "r²SCAN single point in our DFT code, 3 runs (293 atoms): 82 to 275 s each on 16 vCPUs (AMD EPYC, Intel Xeon).", "r²SCAN relaxation of a reaction's end in our DFT code, 3 runs (291 to 293 atoms): 147 to 353 s each on 16 vCPUs (AMD EPYC, Intel Xeon).", "search of the reaction's routes with the learned potential PET-MAD (293 atoms): 1,177 s on 16 vCPUs (Intel Xeon).", "r²SCAN elastic band in our DFT code (293 atoms): 1,062 s on 32 vCPUs (AMD EPYC).", "HSE06 relaxation in our DFT code (292 atoms): 520 s on 16 vCPUs (AMD EPYC).", "HSE06 single point with a search for lower states in our DFT code (292 atoms): 599 s on 32 vCPUs (AMD EPYC).", "HSE06 relaxation of a reaction's end in our DFT code, 3 runs (291 to 293 atoms): 20 to 24 s each on one H200.", "HSE06 elastic band in our DFT code (293 atoms): 216 s on one H200.", "HSE06 single point with a search for lower states in our DFT code, 4 runs (291 to 293 atoms): 35 to 47 s each on one H200.", "HISS single point with a search for lower states in our DFT code, 4 runs (291 to 293 atoms): 49 to 61 s each on one H200.", "HISS single point with a search for lower states in our DFT code (292 atoms): 620 s on 32 vCPUs (AMD EPYC).", "RPBE single point with a search for lower states in our DFT code, 5 runs (291 to 293 atoms): 113 to 216 s each on 16 vCPUs (AMD EPYC, Intel Xeon).", "r²SCAN+rVV10 single point with a search for lower states in our DFT code, 5 runs (291 to 293 atoms): 159 to 400 s each on 16 vCPUs (AMD EPYC, Intel Xeon).", "LC-ωPBE single point with a search for lower states in our DFT code, 5 runs (291 to 293 atoms): 71 to 79 s each on one H200.", "r²SCAN displacements of hydrogen in our DFT code, 3 runs (293 atoms): 595 to 757 s each on 16 vCPUs (AMD EPYC)."]}